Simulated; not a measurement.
{"formula": "VMn2NiP2", "space_group": "Pmc2_1", "property": "electric field gradients and quadrupole couplings", "method": {"name": "r²SCAN", "program": "our DFT code", "known_error": "In our tests on 74 crystals, none a known magnet or with a U, 83 quadrupole couplings lay typically 10% from the measured ones, but small ones can be far off, and in four salts with nearly degenerate d orbitals Fe's Mössbauer splittings were mostly 1.6 to 3 times too large."}, "notes": ["The gradients are for atoms at rest. Vzz is the tensor's principal value of largest size. A coupling is the size of eQVzz/h, for the isotope's tabulated quadrupole moment Q (Stone, IAEA, INDC(NDS)-0833, 2021). A site's number counts its element's sites in the structure's order.", "The gradient at Ni is less sure than the known error says. In our repeats of gradients over 0.3 × 10²¹ V/m² that passed our other checks, our DFT code's and VASP's sizes differed by over a quarter at 17 of 48 sites of Ni and 12 of 44 of Ir, against 4% of all others.", "The gradients are those of the magnetic state, whose order, uneven filling of the orbitals or slight distortion can give a site a gradient or an asymmetry that the structure's symmetry forbids. Where it makes a site's atoms differ, the largest is given. An NQR line leaves out the hyperfine field of that order, which would split it.", "The remaining notes are on the crystal's structure and ground state.", "A non-collinear magnetic order, of which none was calculated, may be lower.", "r²SCAN can give a metal moments that are too large, or that the real one lacks, and can choose the wrong order.", "r²SCAN's large moments on Mn made several metals' volumes over 5% too large in our tests."], "caution": "Some of these results are doubtful; see the notes after them.", "values": {"sites": {"V": {"Vzz_1e21_V_per_m2": -2.37, "asymmetry": 0.71, "Vzz_axis": "at 18° to its shortest bond (to P)", "isotope": "51V", "quadrupole_coupling_size_MHz": 2.98, "highest_NQR_line_MHz": 0.603}, "Mn1": {"Vzz_1e21_V_per_m2": -2.08, "asymmetry": 0.93, "isotope": "55Mn", "quadrupole_coupling_size_MHz": 16.6, "highest_NQR_line_MHz": 4.44}, "Mn2": {"Vzz_1e21_V_per_m2": -2.41, "asymmetry": 0.25, "isotope": "55Mn", "quadrupole_coupling_size_MHz": 19.2, "highest_NQR_line_MHz": 5.69}, "Ni": {"Vzz_1e21_V_per_m2": -1.69, "asymmetry": 0.54, "isotope": "61Ni", "quadrupole_coupling_size_MHz": 6.62, "highest_NQR_line_MHz": 3.46}, "P1": {"Vzz_1e21_V_per_m2": 2.75, "asymmetry": 0.06}, "P2": {"Vzz_1e21_V_per_m2": 2.22, "asymmetry": 0.71}}}, "structure": {"cell": {"a": 3.563, "b": 6.868, "c": 5.994}, "sites": [["V", "2a", 0, 0.0779, 0], ["Mn", "2a", 0, 0.3097, 0.3953], ["Mn", "2b", 0.5, 0.4231, 0.0623], ["Ni", "2b", 0.5, 0.1801, 0.6742], ["P", "2a", 0, 0.3718, 0.7697], ["P", "2b", 0.5, 0.1224, 0.2967]], "relaxed_in": "r²SCAN", "starting_structure": "a calculated one, made by putting other elements into a structure from the Materials Project or the Crystallography Open Database and relaxing it with the learned potential PET-OMat"}, "ground_state": {"method": "r²SCAN", "program": "our DFT code", "energy_above_hull_meV_per_atom": 16, "magnetic_order": "antiferromagnetic"}, "notes_on_the_results": {"notes": ["By Löwdin's projections, V's d orbitals hold 4.06 electrons, and dxy + dx²−y² − (dxz + dyz)/2 − dz² is −0.09, with z along the axis of Vzz. These counts move charge from anions to cations, so they compare only between sites with like neighbours, and to about 0.03 electron. A positive imbalance makes Vzz more positive, but uneven p orbitals, which aren't counted, often outweigh it.", "At Mn1, Mn2, Ni, P1 and P2, a coarser mesh of k-points may change the gradient by up to a quarter, or by 0.04 × 10²¹ V/m² where it is small.", "Where the asymmetry is near 1, Vzz's sign and axis say little.", "The remaining notes are on the crystal's structure and ground state.", "In its magnetic order, a distortion strains the crystal by up to 0.4% and shifts atoms by up to 0.04 Å, which is averaged out in the structure that is given.", "The ground state's bands, in r²SCAN, touch or overlap only slightly, and that functional can close a real gap."]}, "run_times": {"this_property": ["Our DFT code, r²SCAN single point with electric field gradients, 2 runs (24 atoms, spin-polarised): 1.9 min (300 k-points) and 4.4 min (672 k-points) on 16 vCPUs (AMD EPYC).", "Our DFT code, r²SCAN single point (24 atoms, 336 k-points, spin-polarised): 3.3 min on 16 vCPUs (AMD EPYC).", "Together these used 2.5 vCPU-hours."]}}